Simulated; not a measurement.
{"formula": "Cr4GeS8", "space_group": "F-43m", "property": "infrared spectrum", "method": {"name": "r²SCAN, from the harmonic vibrations at Γ and the Born charges, with those charges from Berry phases, and with the electronic permittivity in PBEsol+U (U = 2.8 eV on Cr)", "program": "dft", "known_error": "In our tests of r²SCAN on 200 measured infrared and Raman lines of 41 crystals, half of the frequencies were within 1.6% and nine in ten within 7%, soft ones worst, but no intensity was compared with a measurement; none of those tests was on a magnet."}, "notes": ["By symmetry, the optical modes are 3A1 + 3E, seen in Raman spectra alone; 6T2, seen in both Raman and infrared spectra; and 3T1, seen in neither.", "Only a few kinds of bond are examined in naming a mode's motion, so it may also stretch others.", "The magnetic order has less symmetry than the atoms, and the modes are averaged over its domains, so any splitting that it causes is left out.", "The lines are at their harmonic, transverse frequencies. Stability away from Γ wasn't calculated. Intensities are areas, averaged over directions and for a mole of the formula as it's written. A relative one has the largest as 100, and is null where symmetry forbids the line. Only the main shares of the kinetic energy are given.", "The remaining notes are on the crystal's structure and ground state.", "r²SCAN can choose the wrong magnetic order, or give one to a crystal that really has none."], "caution": "The crystal's structure or ground state is in some doubt; see the notes after the results.", "structure": {"cell": {"a": 9.866}, "sites": [["Cr", "16e", 0.385, 0.385, 0.385], ["Ge", "4a", 0, 0, 0], ["S", "16e", 0.1333, 0.1333, 0.1333], ["S", "16e", 0.6201, 0.6201, 0.6201]], "relaxed_in": "r²SCAN", "starting_structure": "a calculated one, made by putting other elements into a structure from the Materials Project or the Crystallography Open Database and relaxing it with the learned potential PET-OMat"}, "values": {"infrared_active_lines": 6, "strongest_line_cm-1": null}, "ground_state": {"method": "r²SCAN", "program": "dft", "energy_above_hull_meV_per_atom": 19, "magnetic_order": "antiferromagnetic"}, "notes_on_the_results": {"notes": ["HSE06 gave no electronic permittivity. The response to a field didn't converge with the k-points of our usual mesh, and no finer one was run. So PBEsol stood in for HSE06, with a U of 2.8 eV on Cr. In our tests PBEsol+U's value was 8 to 34% above HSE06's in seven magnets, and 81% in one with a narrow gap, so it doesn't compare well with another crystal's in HSE06. In PBEsol+U the least direct gap is only 0.27 eV, under our limit of 0.3 eV, below which the response to a field may not be converged. So the spectrum's numbers are only as calculated, and none but the number of lines counts as a value.", "The Born charges, as means over directions and each element's atoms, are 2.06 for Cr, 3.09 for Ge and −1.42 for S. A line's dipole needn't follow from the mean Born charges, since their principal values run from 1.42 to 3.34 for Cr and from −2.45 to −0.55 for S. A flat surface's strongest phonon polariton, at which the permittivity is −1, lies at 361 cm⁻¹.", "The remaining notes are on the crystal's structure and ground state.", "In its magnetic order, a distortion strains the crystal by up to 0.8% and shifts atoms by up to 0.04 Å, which is averaged out in the structure that is given.", "Without a U, the gap in r²SCAN of a compound with moments on an open d shell can be several times too narrow."]}, "run_times": {"this_property": ["r²SCAN finite-difference Γ-point phonons with their ground state (26 atoms, 96 k-points, spin-polarised): 12 min on 16 vCPUs (Intel Xeon).", "r²SCAN single point with Berry-phase polarisation, 15 runs (26 atoms, 144 k-points, spin-polarised): 35 s to 2.5 min each on 16 vCPUs, summing to 23 min.", "HSE06 single point (26 atoms, 3×3×3 k-mesh, spin-polarised): 80 s on 16 vCPUs (Intel Xeon).", "HSE06 DFPT permittivity and Born charges with their ground state (26 atoms, 3×3×3 k-mesh, spin-polarised): 34 min on 32 vCPUs (AMD EPYC).", "PBEsol+U single point, 6 runs (26 atoms, 36 k-points, spin-polarised): 22 to 57 s each on 4 vCPUs, summing to 4.4 min.", "PBEsol+U single point (26 atoms, 96 k-points, spin-polarised): 20 s on 16 vCPUs (Intel Xeon).", "PBEsol+U search for the lowest filling of the orbitals (26 atoms, 8 k-points, spin-polarised, light settings): 13 s on 4 vCPUs (AMD EPYC).", "PBEsol+U single point with band energies, 2 runs (26 atoms, 96 k-points, spin-polarised): 18 s (bands at 6 k-points) and 31 s (bands at 40 k-points) on 16 vCPUs (Intel Xeon).", "PBEsol+U DFPT permittivity and Born charges with their ground state (26 atoms, 96 k-points, further k-points of its own for the field's response, spin-polarised): 3.3 min on 16 vCPUs (AMD EPYC).", "Together these used 29 vCPU-hours."]}}